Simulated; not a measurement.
{"formula": "La2MgZnS5", "space_group": "Cmc2_1", "property": "band gap under pressure", "method": {"name": "r²SCAN, from cells of slightly less and more volume with the shape and atoms relaxed, at 0 K", "program": "dft", "known_error": "In our tests of r²SCAN on nine mostly stiff crystals without moments, the gap's dE/d ln V was on average 1.0 eV from the measured one and its dE/dP 7 meV per GPa, though a soft crystal's error per GPa can be many times that."}, "notes": ["The remaining notes are on the crystal's structure and ground state.", "The gap in r²SCAN is typically 20 to 30% too narrow, by our tests."], "caution": "Some of these results are doubtful; see the notes after them.", "structure": {"cell": {"a": 3.962, "b": 16.786, "c": 11.634}, "sites": [["La", "4a", 0, 0.1153, 0], ["La", "4a", 0, 0.1325, 0.3841], ["Mg", "4a", 0, 0.2045, 0.6759], ["Zn", "4a", 0, 0.4448, 0.2333], ["S", "4a", 0, 0.0493, 0.6332], ["S", "4a", 0, 0.2888, 0.0263], ["S", "4a", 0, 0.3123, 0.3279], ["S", "4a", 0, 0.3547, 0.687], ["S", "4a", 0, 0.4968, 0.9119]], "relaxed_in": "r²SCAN", "starting_structure": "a calculated one from the Alexandria database"}, "values": {"gap_slope_with_pressure_meV_per_GPa": -22.0, "gap_slope_with_log_volume_eV": 1.67, "least_direct_gap_slope_with_log_volume_eV": 0.94, "hydrostatic_bulk_modulus_GPa": 76.0}, "ground_state": {"method": "r²SCAN", "program": "dft", "energy_above_hull_meV_per_atom": 15, "band_gap_eV": 1.57, "magnetic_order": "none"}, "notes_on_the_results": {"notes": ["With 2% less and more volume (steps of 0.02 in ln V), and the shape and atoms relaxed, the pressure changes by +1.59 and −1.45 GPa, which is a bulk modulus of 76.0 GPa. Each 1% of volume changes a by 0.26%, b by 0.37% and c by 0.37%.", "The r²SCAN gap changes by −35 meV when squeezed and by +32 meV when stretched, so dE/d ln V is 1.67 eV and dE/dP is −22.0 meV per GPa.", "The least direct gap changes by −20 meV when squeezed and by +17 meV when stretched, so its dE/d ln V is 0.94 eV and its dE/dP is −12.4 meV per GPa.", "A slope of under 1 eV in the volume is within the method's error, so even its sign is unsure."]}, "run_times": {"this_property": ["r²SCAN relaxation in a fixed cell, 6 runs (18 atoms, 120 k-points): from 24 s (3 steps) to 56 s (6 steps) on 16 vCPUs (AMD EPYC), summing to 3.6 min.", "r²SCAN single point with band energies, 3 runs (18 atoms, 24 k-points, bands at 55 k-points): 16 to 21 s each on 16 vCPUs (AMD EPYC), summing to 55 s.", "Together these used 72 vCPU-minutes."]}}